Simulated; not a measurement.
{"reaction": "SnCl3(NHtBu) → SnCl3 + NHtBu", "what": "Loss of NHtBu from (tert-butylamido)trichlorotin as a radical, in the gas", "ligands": {"NHtBu": "tert-butylamido"}, "about": "Each species is calculated as one uncharged molecule in vacuum, in its lowest form found, whatever its form in a real solid, liquid or vapour. Molecules are chosen to fill series, and some have never been made.", "series": ["Loss of NHtBu from MCl3(NHtBu) as a radical, in the gas", "Loss of X from SnCl3X as a radical, in the gas", "Loss of NHtBu from Sn(NHtBu)Z3 as a radical, in the gas"], "method": {"program": "The DFT code, in Gaussian basis sets, with all electrons and scalar relativity (X2C).", "structures": "Shapes, conformers and spins were searched with the learned potential OrbMol-v2. The lowest few of each spin were then relaxed in PBE0-D3(BJ), which also gave the harmonic vibrations. That used x2c-TZVPPall on C and H, and the energies' basis on other atoms.", "energies": "Single points on those structures, each with a search for lower electronic states, in x2c-TZVPPall (quadruple zeta from K on) with added diffuse functions, and with no counterpoise correction. Open shells are unrestricted, and so is a singlet where that lowers it. Each species has the spin that is lowest in ωB97M-V, which is the main method. ωB97M(2) is a double hybrid.", "CCSD(T)": "On restricted Hartree–Fock orbitals, in x2c-TZVPPall, plus MP2's change on going to x2c-QZVPPall with added diffuse functions. Hf to Hg instead have cc-pwCVTZ-PP and cc-pwCVQZ-PP, with core potentials. The valence is correlated, with any shells just under it, and the rest is frozen. It isn't extrapolated to a complete basis.", "thermal_terms": "An ideal gas at 1 bar, of rigid rotors with PBE0-D3(BJ)'s unscaled harmonic vibrations. The entropy of modes under about 100 cm⁻¹ is damped by Grimme's formula. Only one conformer counts, so entropies and free energies of floppy molecules are rough. All the methods share these terms, and the spin–orbit shift.", "charges_and_bond_orders": "Intrinsic charges and spin populations come from the DFT code's own form of intrinsic atomic orbitals, and bond orders are Wiberg–Mayer indices in similar orbitals.", "spin_orbit_coupling": "Its shift is that of self-consistent two-component PBE0, in a triple-zeta basis with spin–orbit core potentials on heavy atoms. A light degenerate radical has its first-order lowering instead, and a free F, Cl or Br atom has its hydride's shift plus that lowering (an atom's from the DFT code's built-in PBE atom)."}, "check_against_measurements": "This reaction counts as unchecked, as the check had too few cases like it. On 36 measured main-group bond enthalpies (nearly all to H, halogens or alkyls, and none of them to Ga or In), ωB97M-V is off by a mean of 10 kJ/mol (3.1%), and passes the marks that were set beforehand.", "check_of_the_search": "Of 139 random reactions that were searched again, with 2.5 times the effort and other random starts, 0 of 263 species and 2 of 32 saddles came out over 4 kJ/mol lower. The largest fall in a barrier was 41 kJ/mol (13%). The reaction enthalpies moved by a mean of 0.1 kJ/mol (0.04%). That leaves out 1 whose repeat hadn't ended.", "products_less_reactants": {"enthalpy_at_298_K_kJ_per_mol": {"ωB97M-V": 281.9, "PBE0-D3(BJ)": 266.6, "r²SCAN-D4": 253.0, "ωB97M(2)": 293.2, "CCSD(T)": 290.4}, "agreement": "The 5 values agree on its sign. They span 40 kJ/mol, or 14% of ωB97M-V's.", "its_parts_kJ_per_mol": {"ωB97M-V electronic energy": 293.0, "spin–orbit shift": -0.1, "PBE0-D3(BJ) zero-point energy": -11.9, "heating to 298 K": 1.0}, "PBE0-D3(BJ)_entropy_at_298_K_J_per_mol_K": 191, "ωB97M-V_Gibbs_energy_at_1_bar_kJ_per_mol": {"298 K": 225, "500 K": 184, "700 K": 143}, "D3(BJ)_dispersion's_part_of_PBE0's_value_kJ_per_mol": 19.2}, "the_broken_bond_in_PBE0-D3(BJ)": {"ligand": "NHtBu", "distances_Å": {"Sn–N": 1.991}, "bond_order": 0.87, "relaxed_force_constant_N_per_m": 280, "ligand's_intrinsic_charge_e": -0.27, "ligand's_Bader_charge_e": -0.41, "electronic_energy_to_part_the_unrelaxed_fragments_kJ_per_mol": 282, "their_relaxation_afterwards_kJ_per_mol": {"the rest": -1, "the ligand": -5}}, "ceilings_on_the_rate": {"method": "A rough ceiling, as no path was searched: the equilibrium constant, times the rate at which the two products would rejoin if every collision of hard spheres 5 Å across did so, and at most kT/h. A barrier to rejoining, a change of spin or the need to line up makes the real rate lower, perhaps by powers of ten. It's the forward rate alone, in the high-pressure limit, so a small molecule at a reactor's pressure can be far slower, and a surface far faster. The rates aren't checked against measurements, and an error of 10 kJ/mol changes one 8-fold at 300 °C. The methods share their entropies, whose error can be tenfold too, and isn't in the spread.", "200 °C": {"log10_of_the_rate_per_s": {"ωB97M-V": -11.2, "PBE0-D3(BJ)": -9.5, "r²SCAN-D4": -8.0, "ωB97M(2)": -12.4, "CCSD(T)": -12.1}, "spread_across_methods_in_powers_of_ten": 4.4, "in_ωB97M-V": {"set_by": "the products' parting", "ΔH_kJ_per_mol": 280, "log10_of_the_prefactor_of_exp(−ΔH/RT)_per_s": 19.8}}, "300 °C": {"log10_of_the_rate_per_s": {"ωB97M-V": -5.7, "PBE0-D3(BJ)": -4.3, "r²SCAN-D4": -3.1, "ωB97M(2)": -6.7, "CCSD(T)": -6.5}, "spread_across_methods_in_powers_of_ten": 3.7, "in_ωB97M-V": {"set_by": "the products' parting", "ΔH_kJ_per_mol": 279, "log10_of_the_prefactor_of_exp(−ΔH/RT)_per_s": 19.7}}, "400 °C": {"log10_of_the_rate_per_s": {"ωB97M-V": -1.9, "PBE0-D3(BJ)": -0.7, "r²SCAN-D4": 0.4, "ωB97M(2)": -2.8, "CCSD(T)": -2.5}, "spread_across_methods_in_powers_of_ten": 3.1, "in_ωB97M-V": {"set_by": "the products' parting", "ΔH_kJ_per_mol": 278, "log10_of_the_prefactor_of_exp(−ΔH/RT)_per_s": 19.7}}}, "species": [{"species": "SnCl3(NHtBu)", "name": "(tert-butylamido)trichlorotin", "formula": "C4H10Cl3NSn", "spin": "singlet", "starts_relaxed": {"by the learned potential": 24, "by DFT, until clearly higher": 1}, "in_PBE0-D3(BJ)": {"bonds_to_the_centre": [{"ligand": "Cl", "count": 2, "distances_Å": {"Sn–Cl": 2.307}, "bond_order": 0.84, "relaxed_force_constant_N_per_m": 235, "ligand's_intrinsic_charge_e": -0.36}, {"ligand": "Cl", "count": 1, "distances_Å": {"Sn–Cl": 2.319}, "bond_order": 0.79, "relaxed_force_constant_N_per_m": 220, "ligand's_intrinsic_charge_e": -0.37}, {"ligand": "NHtBu", "count": 1, "distances_Å": {"Sn–N": 1.991}, "bond_order": 0.87, "relaxed_force_constant_N_per_m": 280, "ligand's_intrinsic_charge_e": -0.27}], "angles_degrees": {"Cl–Sn–Cl": [105, 108], "Cl–Sn–N": [106, 112, 117]}, "centre's_charge_e": {"intrinsic": 1.34, "Bader": 2.08}, "dipole_moment_D": 3.54, "highest_filled_level_eV": -7.62, "orbital_gap_eV": 5.37, "zero_point_energy_kJ_per_mol": 372.1, "entropy_at_298_K_J_per_mol_K": 488, "strongest_harmonic_infrared_bands_[cm⁻¹,km/mol]": [[381, 67], [390, 65], [527, 46], [1247, 81], [3125, 59]], "atoms_Å": "Sn 0.000 0.000 0.000; Cl 0.954 0.013 -2.100; Cl -0.078 2.185 0.773; Cl -2.200 -0.647 -0.209; C 2.027 -0.238 3.075; C 1.086 -1.312 2.534; C 1.574 -2.693 2.962; C -0.325 -1.082 3.050; N 1.050 -1.314 1.065; H 2.071 -0.269 4.165; H 1.693 0.758 2.777; H 3.040 -0.387 2.694; H 1.625 -2.762 4.050; H 2.573 -2.890 2.566; H 0.901 -3.466 2.591; H -0.348 -1.152 4.138; H -1.015 -1.821 2.640; H -0.689 -0.081 2.792; H 1.975 -1.426 0.666"}}, {"species": "SnCl3", "name": "tin trichloride", "formula": "Cl3Sn", "spin": "doublet", "⟨S²⟩_in_ωB97M-V": 0.755, "starts_relaxed": {"by the learned potential": 16, "by DFT, until clearly higher": 3}, "in_PBE0-D3(BJ)": {"bonds_to_the_centre": [{"ligand": "Cl", "count": 3, "distances_Å": {"Sn–Cl": 2.331}, "bond_order": 0.89, "relaxed_force_constant_N_per_m": 207, "ligand's_intrinsic_charge_e": -0.33}], "angles_degrees": {"Cl–Sn–Cl": [108]}, "centre's_charge_e": {"intrinsic": 1.0, "Bader": 1.58}, "centre's_intrinsic_spin_population": 0.59, "dipole_moment_D": 1.97, "highest_filled_level_eV": -7.72, "orbital_gap_eV": 2.65, "zero_point_energy_kJ_per_mol": 8.3, "entropy_at_298_K_J_per_mol_K": 348, "strongest_harmonic_infrared_bands_[cm⁻¹,km/mol]": [[118, 6], [345, 10], [366, 146]], "atoms_Å": "Sn 0.000 0.000 0.000; Cl -1.473 1.237 1.317; Cl 0.089 1.012 -2.099; Cl 2.119 0.175 0.958"}}, {"species": "NHtBu", "name": "tert-butylaminyl radical", "formula": "C4H10N", "smiles": "CC(C)(C)[NH]", "spin": "doublet", "⟨S²⟩_in_ωB97M-V": 0.754}], "run_times": ["search over shapes, conformers and spins, with the learned potential OrbMol-v2, 3 runs (4 to 19 atoms): 23 to 80 s each on 4 vCPUs (AMD EPYC).", "PBE0-D3(BJ) relaxations and vibrations, in the DFT code (19 atoms): 346 s on 8 vCPUs (AMD EPYC).", "single points in four functionals, with PBE0's charges and bond orders, in the DFT code (19 atoms): 177 s on 8 vCPUs (AMD EPYC).", "PBE0-D3(BJ) relaxations and vibrations, in the DFT code, 2 runs (4 to 15 atoms): 48 to 277 s each on 4 vCPUs (AMD EPYC).", "single points in four functionals, with PBE0's charges and bond orders, in the DFT code, 2 runs (4 to 15 atoms): 46 to 65 s each on 4 vCPUs (AMD EPYC).", "PBE0 single points without and with spin–orbit coupling, in the DFT code (19 atoms): 27 s on 8 vCPUs (AMD EPYC).", "CCSD(T) in a triple-zeta basis, and MP2 in a quadruple-zeta one, in the DFT code (19 atoms): 483 s on 32 vCPUs (AMD EPYC).", "PBE0 single points without and with spin–orbit coupling, in the DFT code, 2 runs (4 to 15 atoms): 43 to 109 s each on 4 vCPUs (AMD EPYC).", "CCSD(T) in a triple-zeta basis, and MP2 in a quadruple-zeta one, in the DFT code (4 atoms): 57 s on 8 vCPUs (AMD EPYC).", "CCSD(T) in a triple-zeta basis, and MP2 in a quadruple-zeta one, in the DFT code (15 atoms): 133 s on 16 vCPUs (AMD EPYC).", "PBE0-D3(BJ) single points of the two unrelaxed fragments, in the DFT code (4 atoms): 12 s on 8 vCPUs (AMD EPYC)."]}